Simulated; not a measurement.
{"formula": "CaMg2AgIn4", "space_group": "R-3m", "property": "Bader charges", "method": {"name": "r²SCAN, with Bader's analysis of the density", "program": "our DFT code", "known_error": "In our tests on over 100 crystals, our DFT code's and VASP's mean charges of an element differed by 0.01 e in the median, and by about 0.3 e at most, in perchlorates, where our DFT code's match a calculation with all the electrons."}, "notes": ["Sites are numbered by element in the order of the structure's list, and are given only where an element's atoms differ by 0.05 e or more.", "A Bader charge is not an oxidation state: in a salt it's usually smaller, and in an alloy it also counts how the atoms share the space.", "Our own script averages the atoms' charges, and gives any maximum of the density on a bond between two like atoms of a non-metal or metalloid to those atoms.", "Electrons between the atoms, as in an electride, count as an atom's unless the density has a maximum there."], "structure": {"cell": {"a": 4.992, "c": 26.518}, "sites": [["Ca", "3a", 0, 0, 0], ["Mg", "6c", 0, 0, 0.2516], ["Ag", "3b", 0, 0, 0.5], ["In", "6c", 0, 0, 0.1285], ["In", "6c", 0, 0, 0.3883]], "relaxed_in": "r²SCAN", "starting_structure": "a calculated one from the Alexandria database"}, "values": {"mean_charges_e": {"Ca": 1.31, "Mg": 1.4, "Ag": -0.38, "In": -0.93}, "charges_of_unlike_sites_e": {"In1": -0.51, "In2": -1.35}, "mean_basin_volumes_Å3": {"Ca": 14.9, "Mg": 8.7, "Ag": 22.5, "In": 34.0}}, "ground_state": {"method": "r²SCAN", "program": "our DFT code", "energy_above_hull_meV_per_atom": 127, "magnetic_order": "none"}, "run_times": {"this_property": ["Our DFT code, r²SCAN single point with Bader charges (8 atoms, 500 k-points): 27 s on 4 vCPUs (Intel Xeon)."]}}